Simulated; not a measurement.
{"formula": "Rb2BaOsO4", "space_group": "I-4", "property": "Mössbauer parameters", "of": {"nucleus": "189Os"}, "method": {"name": "r²SCAN", "program": "dft", "known_error": "These runs use the DFT code's usual PAW data, as the ground state did."}, "notes": ["The parameters are for atoms at rest. Velocities are for the γ ray of 36.2 keV. The coupling is eQVzz, for the ground level's tabulated quadrupole moment Q of +860 mb (Stone, IAEA, INDC(NDS)-0833, 2021).", "The hyperfine field rests on the calculated magnetic order, leaves out its orbital and dipolar parts, which can be as large, and isn't given as a value. It has hardly been tested at this nucleus, and may be several times off.", "The isomer shift is against a source of ¹⁸⁹Ir, from the density at the nucleus by a straight line that is fitted to the measured shifts of 5 sites. So few sites, none of them in an alloy, make the known error itself unsure, and three of them are complex ions, which we calculated in salts of our own choice. We haven't compared this nucleus's calculated couplings with measured ones.", "Spin–orbit coupling is left out, which can move the gradients at and beside Os. In our tests it moved some heavy elements' by next to nothing, and Bi's in Bi₂Se₃ by over half.", "The gradients are those of the magnetic state, whose order, uneven filling of the orbitals or slight distortion can give a site a gradient or an asymmetry that the structure's symmetry forbids.", "The gradient at Os depends on how its open d shell is filled, which spin–orbit coupling, left out here, can change. In our tests on four salts of Fe with nearly degenerate d orbitals, the splittings were mostly 1.6 to 3 times too large.", "The remaining notes are on the crystal's structure and ground state.", "With spin–orbit coupling a gap in r²SCAN is usually too narrow, so it needn't be nearer the real one than the gap without.", "The magnetic orders were compared without spin–orbit coupling, which is strong on Os, and can change which is lowest.", "r²SCAN can choose the wrong magnetic order, or give one to a crystal that really has none."], "caution": "The crystal's structure or ground state is in some doubt; see the notes after the results.", "structure": {"cell": {"a": 6.459, "c": 7.285}, "sites": [["Rb", "2a", 0, 0, 0], ["Rb", "2c", 0, 0.5, 0.25], ["Ba", "2b", 0, 0, 0.5], ["Os", "2d", 0, 0.5, 0.75], ["O", "8g", 0.1947, 0.2825, 0.7407]], "relaxed_in": "r²SCAN", "starting_structure": "a calculated one from the Alexandria database"}, "values": {"sites": {"Os": {"isomer_shift_mm_per_s": -2.09, "quadrupole_coupling_mm_per_s": 22.35, "Vzz_1e21_V_per_m2": 31.4, "asymmetry": 0, "Vzz_axis": "along c", "contact_hyperfine_field_T": null}}}, "ground_state": {"method": "r²SCAN", "program": "dft", "energy_above_hull_meV_per_atom": 34, "magnetic_order": "ferromagnetic", "kind_of_order_is_decided_in_this_method": false}, "notes_on_the_results": {"notes": ["At Os the calculation gives a contact hyperfine field of −21.8 T, counted as positive along the crystal's net spin moment.", "By Löwdin's projections in the DFT code, Os's d orbitals hold 6.02 electrons, and dxy + dx²−y² − (dxz + dyz)/2 − dz² is −1.19, with z along the axis of Vzz. These counts move charge from anions to cations, so they compare only between sites with like neighbours, and to about 0.03 electron. A positive imbalance makes Vzz more positive, but uneven p orbitals, which aren't counted, often outweigh it.", "The remaining notes are on the crystal's structure and ground state.", "The magnetic order is undecided, since the lowest states are too close to rank with confidence.", "The gap depends on the order: in r²SCAN and on the same k-points, another state, with opposed spins and no net moment, has a gap that is 0.20 eV wider.", "Without a U, the gap in r²SCAN of a compound with moments on an open d shell can be several times too narrow."]}, "run_times": {"this_property": ["r²SCAN single point with electric field gradients (8 atoms, 256 k-points, spin-polarised): 5.4 min on 4 vCPUs (Intel Xeon).", "r²SCAN single point (8 atoms, 256 k-points, spin-polarised): 77 s on 4 vCPUs (Intel Xeon).", "Together these used 27 vCPU-minutes."]}}